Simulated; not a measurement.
{"formula": "C15H13BrO3S", "space_group": "P2_1", "property": "band gap", "method": {"name": "HSE06, without phonons or spin–orbit coupling, but for the values that name the coupling", "program": "dft", "known_error": ""}, "notes": ["HSE06's band edges were sought on its k-mesh, at points where the ground state's bands lie at or near their edges, and where its own levels pointed to a narrower gap. So a place that symmetry doesn't fix is usually taken from those bands, and is only rough.", "Coordinates of k are in the reciprocal axes of the conventional cell."], "structure": {"cell": {"a": 5.118, "b": 8.983, "c": 14.758, "beta": 94.41}, "sites": [["C", "2a", 0.0142, 0, 0.3704], ["C", "2a", 0.0466, 0.5715, 0.3553], ["C", "2a", 0.0781, 0.6662, 0.1754], ["C", "2a", 0.0878, 0.7234, 0.0888], ["C", "2a", 0.1608, 0.4608, 0.7083], ["C", "2a", 0.2141, 0.1152, 0.362], ["C", "2a", 0.2565, 0.7141, 0.2459], ["C", "2a", 0.2855, 0.2115, 0.2947], ["C", "2a", 0.2769, 0.8293, 0.0703], ["C", "2a", 0.3685, 0.3709, 0.699], ["C", "2a", 0.4041, 0.7761, 0.5908], ["C", "2a", 0.4491, 0.8206, 0.2281], ["C", "2a", 0.4557, 0.8764, 0.1393], ["C", "2a", 0.4712, 0.9817, 0.9632], ["C", "2a", 0.5026, 0.3023, 0.3209], ["H", "2a", 0.0497, 0.1858, 0.966], ["H", "2a", 0.0694, 0.0844, 0.8117], ["H", "2a", 0.0443, 0.4671, 0.3173], ["H", "2a", 0.0809, 0.5478, 0.4274], ["H", "2a", 0.1405, 0.1293, 0.6577], ["H", "2a", 0.1168, 0.5037, 0.7737], ["H", "2a", 0.2436, 0.8306, 0.5517], ["H", "2a", 0.3335, 0.4334, 0.0229], ["H", "2a", 0.4003, 0.3323, 0.631], ["H", "2a", 0.3985, 0.4591, 0.8736], ["H", "2a", 0.4186, 0.8844, 0.7231], ["H", "2a", 0.4417, 1.0071, 0.8911], ["H", "2a", 0.4576, 0.084, 1.0029], ["O", "2a", -0.0028, 0.4374, 0.5553], ["O", "2a", 0.2579, 0.664, 0.3322], ["O", "2a", 0.2717, 0.8788, 0.9827], ["S", "2a", 0.4215, 0.1422, 0.4589], ["Br", "2a", 0.1119, 0.2394, 0.1779]], "relaxed_in": "r²SCAN+rVV10", "starting_structure": "a measured one from the Crystallography Open Database"}, "values": {"band_gap_eV": 2.52, "gap_type": "direct", "valence_top_at": "near k = (0.5, 0.27, −0.46)", "conduction_bottom_at": "near k = (0.5, 0.27, −0.46)", "least_direct_gap_eV": 2.52, "band_gap_with_spin_orbit_eV": 2.52}, "ground_state": {"method": "r²SCAN+rVV10", "program": "dft", "energy_above_hull_meV_per_atom": 263, "band_gap_eV": 1.85, "magnetic_order": "none"}, "notes_on_the_results": {"notes": ["Spin–orbit coupling doesn't change the gap in r²SCAN on this structure, and so is taken not to change HSE06's.", "The remaining notes are on the crystal's structure and ground state.", "Its volume ends 6% smaller than in the measured structure from which it began. The calculation leaves out thermal and zero-point expansion."]}, "run_times": {"this_property": ["HSE06 single point with band energies (66 atoms, 20 k-points, bands at 8 k-points): 2.3 min on 32 vCPUs (Intel Xeon).", "r²SCAN single point, 2 runs (66 atoms): 16 s (60 k-points) and 18 s (16 k-points) on 16 vCPUs.", "r²SCAN single point with band energies, 3 runs (66 atoms, 16 k-points): from 29 s (bands at 15 k-points) to 73 s (bands at 55 k-points) on 16 vCPUs (Intel Xeon), summing to 2.4 min.", "r²SCAN+SOC single point with band energies (66 atoms, 16 k-points, with a search for the band edges over many further k-points): 5.2 min on 16 vCPUs (Intel Xeon).", "Together these used 3.4 vCPU-hours.", "Of these, the runs added for a study of the band edges with spin–orbit coupling (methods run: r²SCAN, r²SCAN+SOC) used 2.2 vCPU-hours.", "A calculation may also rest on runs that weren't added for it."]}}